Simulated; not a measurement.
{"formula": "FeSe2", "space_group": "Pa-3", "property": "Mössbauer parameters", "of": {"nucleus": "57Fe"}, "method": {"name": "r²SCAN", "program": "dft", "known_error": "In our tests its isomer shifts missed 37 measured ones by 0.07 mm/s on average, and its splittings were typically a quarter off, but far more in FeSi, FeP and FeSe and where d orbitals are nearly degenerate."}, "notes": ["The parameters are for atoms at rest. Velocities are for the γ ray of 14.41 keV. The splitting has the sign of eQVzz, for the excited level's tabulated quadrupole moment Q of +160 mb (Stone, IAEA, INDC(NDS)-0833, 2021).", "The isomer shift is against α-iron, at room temperature, from the density at the nucleus by a straight line that is fitted to the measured shifts of 37 sites.", "The remaining notes are on the crystal's structure and ground state.", "A real form can lie above another if it is made at high pressure or temperature. DFT can also misrank two forms, as r²SCAN puts rutile above anatase, and hcp Co above bcc."], "caution": "The crystal's structure or ground state is in some doubt; see the notes after the results.", "structure": {"cell": {"a": 5.771}, "sites": [["Fe", "4a", 0, 0, 0], ["Se", "8c", 0.3775, 0.3775, 0.3775]], "relaxed_in": "r²SCAN", "starting_structure": "a calculated one from the Materials Project"}, "values": {"sites": {"Fe": {"isomer_shift_mm_per_s": 0.43, "quadrupole_splitting_mm_per_s": -0.69, "Vzz_1e21_V_per_m2": -4.12, "asymmetry": 0, "Vzz_axis": "along ⟨111⟩"}}}, "ground_state": {"method": "r²SCAN", "program": "dft", "energy_above_hull_meV_per_atom": 52, "magnetic_order": "none"}, "notes_on_the_results": {"notes": ["By Löwdin's projections, Fe's d orbitals hold 7.01 electrons, and dxy + dx²−y² − (dxz + dyz)/2 − dz² is −0.19, with z along the axis of Vzz. These counts move charge from anions to cations, so they compare only between sites with like neighbours, and to about 0.03 electron. A positive imbalance makes Vzz more positive, but uneven p orbitals, which aren't counted, often outweigh it.", "The remaining notes are on the crystal's structure and ground state.", "Another structure of this formula, a measured one (COD 9017436) in space group Pnnm, lies 31 meV per atom below the crystal.", "In r²SCAN, a gap as narrow as this crystal's is often half the real one, or less."]}, "run_times": {"this_property": ["r²SCAN single point with electric field gradients (12 atoms, 250 k-points): 7 s on 4 vCPUs (AMD EPYC).", "r²SCAN single point (12 atoms, 250 k-points): 13 s on 4 vCPUs (AMD EPYC).", "Together these used 80 vCPU-seconds."]}}